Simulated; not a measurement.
{"formula": "BaS2", "space_group": "C2/c", "property": "point defect", "of": {"defect": "P on S's site"}, "method": {"name": "HSE06 supercell at one k-point, with the atoms held where r²SCAN+rVV10 left them after a search in PBEsol, and corrected for its size", "program": "VASP 6.6.1, with our DFT code for the band gap and the permittivities, and pydefect 0.10.1 for the correction", "known_error": "Only two deep acceptors' levels were checked, which were 0.06 and 0.13 eV deeper than measured."}, "notes": ["Charges from +1 to −1 were calculated, in a supercell of 48 atoms whose images lie 9.5 Å apart. There, at one mean-value k-point, away from Γ, VASP relaxed twelve defect structures with PBEsol, and then, with r²SCAN+rVV10, the best at each charge that the defect held. A relaxation stops, often at its first step in the second functional, once it is predicted to gain under 4 meV more in the first or 8 meV in the second, and that gain is counted. One that runs out of steps may have up to 50 meV left. The size correction (after Kumagai and Oba) uses a static permittivity of 8.1 to 10.0 by axis.", "Only the nearest neighbours are listed, so longer bonds may be left out.", "The remaining notes are on the crystal's structure and ground state.", "The gap in r²SCAN+rVV10 is typically 20 to 30% too narrow, by our tests."], "caution": "Some of these results are doubtful; see the notes after them.", "values": {"host_band_gap_eV": 2.71, "stable_charges": [1, 0, -1], "transition_levels": [{"charges": "+1/0", "above_valence_band_eV": 0.5, "below_conduction_band_eV": 2.21}, {"charges": "0/-1", "above_valence_band_eV": 1.54, "below_conduction_band_eV": 1.16}]}, "structure": {"cell": {"a": 9.302, "b": 4.739, "c": 9.03, "beta": 118.32}, "sites": [["Ba", "4e", 0, 0.1437, 0.25], ["S", "8f", 0.1612, 0.353, 0.0221]], "relaxed_in": "r²SCAN+rVV10", "starting_structure": "a measured one from the Crystallography Open Database"}, "ground_state": {"method": "r²SCAN+rVV10", "program": "our DFT code", "energy_above_hull_meV_per_atom": 6, "magnetic_order": "none"}, "notes_on_the_results": {"notes": ["VASP then ran HSE06 on three of the defect's structures and on the perfect cell, with the atoms held. Those are the states that were stable in r²SCAN or might become so, and the hybrid hasn't tested any other charge. The valence-band top is the perfect cell's highest level, moved by r²SCAN's step from its k-point to the true top, and the gap of 2.7 eV is HSE06's by our DFT code.", "As the Fermi level rises through the gap, the defect's charge goes from +1 to 0, then −1. (+1/0) lies 0.50 eV above the valence-band top and 2.21 eV below the conduction-band bottom. (0/−1) lies 1.54 eV above the valence-band top and 1.16 eV below the conduction-band bottom.", "Counting from the valence-band top, the study from r²SCAN+rVV10's energies, in the same gap, has (+1/0) at 0.46 eV; (0/−1) at 1.54 eV.", "At a charge of −1, it has 2 S at 2.10 to 2.17 Å, where S had 1 S at 2.11 Å, and lies 0.7 Å off the site, and one S atom has moved 1.6 Å towards the defect's site. At a charge of 0, with one unpaired electron and 52% of the atoms' spin on one P, it has 2 S at 2.06 Å, where S had 1 S at 2.11 Å, and lies 0.5 Å off the site, and one S atom has moved 1.5 Å towards the defect's site. At a charge of +1, it has 2 S at 2.05 Å, where S had 1 S at 2.11 Å, and lies 1.0 Å off the site, and one S atom has moved 1.2 Å towards the defect's site.", "HSE06 often makes so wide a gap too narrow, by a few tenths of an eV or, in the widest, by over 2 eV, so levels may lie further from one edge or both than is given, and one just inside the true gap may be missed.", "The remaining notes are on the crystal's structure and ground state.", "Learned potentials relaxed some other structures of this formula and put them higher, and DFT didn't calculate them, so one may still be lower."]}, "run_times": {"this_property": ["Our DFT code, r²SCAN single point, 2 runs (6 atoms): 5 s (64 k-points) and 9 s (240 k-points) on 4 vCPUs (AMD EPYC).", "Our DFT code, r²SCAN single point with band energies, 3 runs (6 atoms): from 6 s (64 k-points, bands at 20 k-points) to 10 s (64 k-points, bands at 103 k-points) on 4 vCPUs (AMD EPYC), summing to 23 s.", "Our DFT code, HSE06 single point with band energies (6 atoms, 64 k-points, bands at 2 k-points): 34 s on 16 vCPUs (AMD EPYC).", "Our DFT code, r²SCAN DFPT Γ-point phonons, permittivity and Born charges with their ground state (6 atoms, 98 k-points, further k-points of its own for the field's response): 12 s on 16 vCPUs (AMD EPYC).", "pydefect, finite-size charge corrections, 14 runs: 2 to 3 s each on 4 vCPUs (AMD EPYC), summing to 29 s.", "Its runs, timed or not, include those on the perfect crystal, and the semilocal search for the defect's structures."]}}